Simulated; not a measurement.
{"formula": "C17H10F5FeNO", "space_group": "P2_1", "property": "effective masses", "method": {"name": "r²SCAN+rVV10 without spin–orbit coupling or phonons, as the bare bands' conductivity masses, averaged over each edge's carriers at 300 K", "program": "The DFT code and BoltzTraP2 26.3.1"}, "notes": ["A carrier's mass is the harmonic mean over directions.", "The distance to the next band is the least at one k-point, among the states within 0.1 eV of the edge.", "A density-of-states mass gives the effective density of states at 300 K, and can lie under the conductivity mass where a band isn't parabolic.", "Values are capped at 50 mₑ. A heavier mass is only rough, and the interpolation's noise can make it far too light.", "Coordinates of k are in the reciprocal axes of the conventional cell."], "caution": "Some of these results are doubtful; see the notes after them.", "structure": {"cell": {"a": 5.988, "b": 9.833, "c": 11.564, "beta": 93.67}, "sites": [["N", "2a", 0.1455, 0.0011, 0.253], ["H", "2a", 0.0549, 0.0549, 0.6515], ["H", "2a", -0.0479, 0.3757, 0.1725], ["H", "2a", 0.1124, 0.586, 0.9086], ["H", "2a", 0.1301, 0.4079, 0.7649], ["H", "2a", 0.2625, 0.1209, 0.9773], ["H", "2a", 0.3468, 0.6786, 0.3703], ["H", "2a", 0.3938, 0.0736, 0.7893], ["H", "2a", 0.4261, 0.7602, -0.0029], ["H", "2a", 0.3573, 0.3873, 0.0864], ["H", "2a", 0.4454, 0.9424, 0.1807], ["Fe", "2a", 0.1565, 0.6287, 0.1472], ["C", "2a", 0.0693, 0.2861, 0.8832], ["C", "2a", 0.1096, 0.1789, 0.9643], ["C", "2a", 0.0905, 0.6596, 0.976], ["C", "2a", 0.0865, 0.534, 0.298], ["C", "2a", 0.1023, 0.1485, 0.4127], ["C", "2a", 0.09, 0.4388, 0.2051], ["C", "2a", 0.158, 0.8317, 0.1102], ["C", "2a", 0.1671, 0.2531, 0.4876], ["C", "2a", 0.2342, 0.1031, 0.3243], ["C", "2a", 0.2566, 0.7513, 0.0226], ["C", "2a", 0.2655, 0.931, 0.1848], ["C", "2a", 0.3, 0.5982, 0.31], ["C", "2a", 0.3062, 0.4443, 0.1599], ["C", "2a", 0.3719, 0.3164, 0.4775], ["C", "2a", 0.4366, 0.5433, 0.2246], ["C", "2a", 0.437, 0.1728, 0.3151], ["C", "2a", 0.4945, 0.7764, 0.6099], ["O", "2a", 0.2165, 0.34, 0.8125], ["F", "2a", 0.0947, 0.5891, 0.5741], ["F", "2a", 0.0329, 0.2939, 0.5683], ["F", "2a", 0.3008, 0.8398, 0.6224], ["F", "2a", 0.429, 0.6439, 0.7701], ["F", "2a", 0.44, 0.415, 0.5502]], "relaxed_in": "r²SCAN+rVV10", "starting_structure": "a measured one from the Crystallography Open Database"}, "values": {"electron_mass_mₑ": 5.6, "electron_masses_by_direction_mₑ": {"along b": 1.9, "at 26° from [101]": "over 50", "at 9° from [10−1]": "over 50"}, "electron_density_of_states_mass_mₑ": 9.1, "effective_density_of_conduction_states_at_300_K_per_cm3": 6.9e+20, "conduction_bottom_at": "zone-boundary point k = (0, 0, 0.5)", "distance_to_the_next_conduction_band_eV": 0.0, "hole_mass_mₑ": "over 50", "hole_masses_by_direction_mₑ": {"along b": "over 50", "at 4° from a": "over 50", "at 4° from the normal to the ab plane": "over 50"}, "hole_density_of_states_mass_mₑ": 32, "effective_density_of_valence_states_at_300_K_per_cm3": 4.6e+21, "valence_top_at": "zone-boundary point k = (0, 0.5, 0.5)", "distance_to_the_next_valence_band_eV": 0.0}, "ground_state": {"method": "r²SCAN+rVV10", "program": "dft", "energy_above_hull_meV_per_atom": 418, "magnetic_order": "none"}, "notes_on_the_results": {"notes": ["Electrons, whose edge lies at the zone-boundary point k = (0, 0, 0.5): 1.93 mₑ along b, 72 at 26° from [101] and 130 at 9° from [10−1], with a harmonic mean of 5.56. Their density-of-states mass, with all bands and valleys, is 9.11 mₑ. At the edge's own wavevector, the next band lies 0.05 eV higher. Among the states within 0.1 eV of the edge, that vertical distance falls to zero.", "Holes, whose edge lies at the zone-boundary point k = (0, 0.5, 0.5): 120 mₑ along b, 4700 at 4° from a and 41000 at 4° from the normal to the ab plane, with a harmonic mean of 340. Their density-of-states mass, with all bands and valleys, is 32.5 mₑ. Two bands meet at the edge, to within 5 meV.", "HSE06 puts the conduction bottom at Γ, so the electrons' masses may differ from these.", "The gap of these bands, 1.92 eV, is well under HSE06's with spin–orbit coupling, 3.22, so their edges may be other states than the real ones, or have other shapes.", "The remaining notes are on the crystal's structure and ground state.", "The crystal's relaxation moved far from the starting structure.", "Its volume ends 8% smaller than in the measured structure from which it began. The calculation leaves out thermal and zero-point expansion.", "In our tests on crystals of molecules, so narrow a gap in r²SCAN+rVV10 was typically 40 to 50% narrower than HSE06's."], "on_the_method": {"known_error": "We have no test on crystals of molecules or on bands as narrow as its electrons' and holes', whose masses depend strongly on the functional, and whose real carriers often hop as small polarons."}}, "run_times": {"this_property": ["r²SCAN+rVV10 single point with band energies, 6 runs (70 atoms, 16 k-points): from 20 s (bands at 1 k-point) to 6.7 min (bands at 320 k-points) on 16 vCPUs (Intel Xeon), summing to 18 min.", "BoltzTraP2, band interpolation and Boltzmann transport (70 atoms, 8 bands, 390 irreducible k-points): 6 s on 4 vCPUs (Intel Xeon).", "Together these used 4.8 vCPU-hours."]}}